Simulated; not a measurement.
{"step": "H2O* → OH* + H*", "face": "NiSi₂(111)", "about": "Part of a network of reactions for the thermal atomic layer deposition of NiSi2 on itself. The slab was cut from the crystal at rev-vdW-DF2's lattice (a = 5.437 Å), and is 10.9 Å thick, with its lowest 50% of atoms held and Si outermost. In rev-vdW-DF2 it had the lowest surface energy of 18 endings of 9 low-index faces that aren't polar, each in its smallest cell, at chemical potentials midway between those of the film's equilibria with its two neighbouring solids. In rev-vdW-DF2's tests of this slab with Cl, CO and an adatom, a finer k-mesh than the energies' moved an energy of adsorption by up to 0.02 eV (2.5%), a wider cell (where the site was the same) by 0.009 eV (1.1%), and more held layers by 0.01 eV (1.2%), where the percentages are of those energies' mean size.", "method": "Plane-wave PAW DFT in our DFT code. rev-vdW-DF2 made the structures and vibrations, from starts that learned potentials proposed, and r²SCAN+rVV10, optB88-vdW and RPBE are single points on those structures. optB88-vdW is close kin to rev-vdW-DF2, so their agreement shows little, and RPBE has no dispersion, so it binds large fragments too weakly. A star marks what is adsorbed. Each fragment is alone in its cell on a clean face, where a film that grows is crowded and rough. Energies are electronic, with no zero-point energy unless they say so. The slab is Ni36Si72, with its lowest 54 atoms held, in a cell of 1.15 nm² by 27.5 Å, with a dipole correction. Its k-mesh is 2×2 shifted for structures and 3×3 shifted for energies, which are extrapolated from a Gaussian smearing of 0.2 eV. Each energy had a search for lower electronic states. rev-vdW-DF2's also tested for a magnet, and the other methods have spin only where it found one. Wavenumbers are with the slab held still, so by the reduced mass the stretch of a bond to one of its atoms is too low, by up to about half where that atom is much the lighter. Reactants and products are each at their lowest found, and apart, from runs that aren't among those timed here. Free molecules and solids were relaxed in rev-vdW-DF2 too, in cells and meshes of their own, and each method has one cutoff for them and the slab. Atoms count as bonded within 1.22 times the sum of their covalent radii plus 0.1 Å, and hollows of different stacking aren't told apart.", "search": "The learned potential PET-MAD began 18 scans and 40 guesses with the bonds half made, and refined the lowest, which it also tried at 24 other places. Another learned potential climbed from 32 copies of the lowest tops. DFT tried 3 of the lowest paths, and a lower one may exist. Moves between sites and conformers are taken to be faster than the step. One calculator jumped between all these structures, which is the likely cause of any warning on its trajectory's energy.", "known_errors": ["Against 15 barriers of small molecules on Ru, Rh, Ir and NiAl, derived from measurements (three are those of functionals that match molecular beams, one of them RPBE), the mean absolute error was 0.41 eV (46% of the mean size) in rev-vdW-DF2, 0.50 (55%) in r²SCAN+rVV10, 0.35 (39%) in optB88-vdW and 0.16 (18%) in RPBE. On average rev-vdW-DF2 put the 7 from the gas 0.56 eV (77%) too low, the 5 splittings on the surface 0.29 eV (31%) too low and the 3 recombinations 0.28 eV (22%) too high. In rev-vdW-DF2, 29 differences between them of over 0.2 eV (0.87 on average) were 58% off, and 86% had the right sign. So rev-vdW-DF2 missed our pass mark (0.2 eV and 25%, with differences under 50% off and 85% right in sign). RPBE met it. Trends between faces are barely tested. No measured case had a halogen, a precursor or a large ligand, or was on Mo or a silicide.", "A random 162 steps were searched again on PET-MAD alone, about three times as hard and from another seed. In rev-vdW-DF2 its top was over 0.1 eV lower (about 14% of a typical barrier) in 24, and that much higher in 11. Only 10 of the lower ones were converged saddles that lead to the products, and those were at most 0.5 eV lower.", "As a test of the program alone, VASP made r²SCAN+rVV10 single points on the same structures for 1099 steps of smaller fragments without spin. Its barriers differed from our DFT code's by a mean 0.004 eV (0.6% of their mean size), and by at most 0.03."], "outcome": "The top is a saddle that was converged on DFT's forces, with a negative curvature along its mode. DFT relaxations from its two sides gave the structures before and after it. Those could stop at 0.05 eV/Å, so either may be a shelf and no true minimum.", "top_above_the_reactants_eV": {"rev-vdW-DF2": 0.49, "r²SCAN+rVV10": 0.49, "optB88-vdW": 0.52, "RPBE": 0.6, "range": "0.11 eV, 21% of their mean size (0.03 eV without RPBE)"}, "top_above_the_free_molecule_eV": {"rev-vdW-DF2": 0.23, "r²SCAN+rVV10": 0.14, "optB88-vdW": 0.27, "RPBE": 0.65, "range": "0.51 eV, 158% of their mean size (0.13 eV without RPBE)", "signs": "agree"}, "reaction_energy_eV": {"rev-vdW-DF2": -1.16, "r²SCAN+rVV10": -1.35, "optB88-vdW": -1.26, "RPBE": -1.13, "range": "0.22 eV, 18% of their mean size (0.19 eV without RPBE)", "signs": "agree"}, "rates": {"about": "By transition-state theory, at kT/h over the highest in free energy of the top and the two sides, with no tunnelling, diffusion or count of equivalent paths. Where two fragments meet, a constant is per site, and is to be multiplied by both coverages. The adsorbate's atoms vibrate harmonically on a rigid slab, with imaginary modes and those under 50 cm⁻¹ raised to that, which understates the entropy of what is loosely bound.", "°C": [200, 300, 400], "forward": {"rev-vdW-DF2_zero_point_change_to_the_top_eV": -0.18, "rev-vdW-DF2_prefactor_over_the_top_at_300_°C_per_s": "9.0e+11", "log10_rate_constant_per_s": {"rev-vdW-DF2": [8.6, 9.2, 9.7], "r²SCAN+rVV10": [8.6, 9.2, 9.6], "optB88-vdW": [8.4, 9.0, 9.5], "RPBE": [7.5, 8.3, 8.9], "range": [1.1, 0.9, 0.8], "range_without_RPBE": [0.2, 0.2, 0.2]}}, "backward": {"rev-vdW-DF2_zero_point_change_to_the_top_eV": -0.08, "rev-vdW-DF2_prefactor_over_the_top_at_300_°C_per_s": "3.7e+12", "log10_rate_constant_per_s": {"rev-vdW-DF2": [-4.2, -1.2, 0.8], "r²SCAN+rVV10": [-6.3, -3.0, -0.7], "optB88-vdW": [-5.5, -2.4, -0.1], "RPBE": [-5.1, -2.0, 0.2], "range": [2.1, 1.8, 1.5], "range_without_RPBE": [2.1, 1.8, 1.5]}}, "from_the_gas": {"about": "Of an ideal gas that is trapped at every collision, and then either leaves or takes this step, on 15 sites a nm².", "collisions_per_site_and_s_at_10_Pa": [19000.0, 17000.0, 16000.0], "log10_chance_per_collision": {"rev-vdW-DF2": [-4.1, -3.8, -3.6], "r²SCAN+rVV10": [-3.2, -3.1, -2.9], "optB88-vdW": [-4.5, -4.1, -3.9], "RPBE": [-8.6, -7.5, -6.7], "range": [5.4, 4.4, 3.8], "range_without_RPBE": [1.3, 1.0, 1.0]}}}, "in_rev-vdW-DF2": {"apart": {"H2O*": "O to 1 Si", "H*": "H to 1 Si", "OH*": "O to 1 Si"}, "along_the_path": {"before": {"eV_against_the_top_on_the_structures_mesh": -0.48, "parting_O1–H3_Å": 0.99, "bonded": "O to 1 Si"}, "top": {"eV_against_the_top_on_the_structures_mesh": 0.0, "parting_O1–H3_Å": 1.32, "bonded": "O to 1 Si; H to 1 Ni"}, "after": {"eV_against_the_top_on_the_structures_mesh": -1.09, "parting_O1–H3_Å": 2.83, "bonded": "O to 1 Si; H to 1 Ni and 1 Si"}}, "at_the_top": {"bonds_to_the_slab_Å": {"O1–Si(s)": [1.81], "H3–Ni(s)": [1.79]}, "own_bonds_Å": {"O1–H2": 0.98}, "bader_charge_e": -0.42, "bader_charges_e": {"O1": -1.25, "H2": 0.57, "H3": 0.25}, "work_function_eV": {"clean": 4.74, "with_it": 4.46}, "d_band_centre_of_the_bonded_atoms_when_clean_eV": -2.67, "largest_move_of_a_slab_atom_Å": 0.05, "wavenumbers_cm-1": "1225i 93 196 325 481 704 889 1054 3534", "structure_Å": "O1 0.00 0.00 1.65; H2 -0.20 -0.84 2.12; H3 -1.06 0.46 1.00; Si(s) 0.62 -0.25 -0.04; Ni(s) -1.34 0.89 -0.72"}}, "notes": ["No barrier was sought between the gas and its adsorbed state."], "run_times": ["a search for a fragment's poses with the learned potential PET-MAD (111 atoms): 427 s on 16 vCPUs (AMD EPYC).", "a search for a step's saddles with the learned potential PET-MAD (111 atoms): 2,166 s on 16 vCPUs (AMD EPYC).", "rev-vdW-DF2 search for a saddle and its ends in our DFT code, with the learned potential PET-MAD choosing the steps (111 atoms): 1,230 s on 16 vCPUs (AMD EPYC).", "rev-vdW-DF2 relaxation of a slab in our DFT code (108 atoms): 33 s on 16 vCPUs (AMD EPYC).", "rev-vdW-DF2 single point on a slab in our DFT code, with a search for lower electronic states, 3 runs (108 to 111 atoms): 26 to 410 s each on 16 vCPUs (AMD EPYC).", "r²SCAN+rVV10 single point on a slab in our DFT code, with a search for lower electronic states, 2 runs (108 to 111 atoms): 128 to 228 s each on 16 vCPUs (AMD EPYC).", "optB88-vdW single point on a slab in our DFT code, with a search for lower electronic states, 2 runs (108 to 111 atoms): 47 to 78 s each on 16 vCPUs (AMD EPYC).", "RPBE single point on a slab in our DFT code, with a search for lower electronic states, 2 runs (108 to 111 atoms): 45 to 62 s each on 16 vCPUs (AMD EPYC).", "searches for saddles and their ends with a learned potential, and not DFT (111 atoms): 22 s on one shared H100.", "rev-vdW-DF2 force constants of an adsorbate by finite differences in our DFT code (111 atoms): 401 s on 16 vCPUs (AMD EPYC)."]}